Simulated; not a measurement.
{"fragment": "SiH4", "formula": "SiH4", "covered_by": "Si*, 12 in the cell, or 11.8 a nm²", "face": "Ru(0001)", "about": "Part of a network of reactions for the thermal atomic layer deposition of Ru on itself. The slab was cut from the crystal at rev-vdW-DF2's lattice (a = 2.711, c = 4.276 Å), and is 6.4 Å thick, with its lowest 50% of atoms held. In rev-vdW-DF2's tests of this slab with Cl, CO and an adatom, a finer k-mesh than the energies' moved an energy of adsorption by up to 0.01 eV (0.5%), a wider cell (where the site was the same) by 0.01 eV (0.6%), and more held layers by 0.07 eV (3.3%), where the percentages are of those energies' mean size.", "method": "Plane-wave PAW DFT in our DFT code. rev-vdW-DF2 made the structures and vibrations, from starts that learned potentials proposed, and r²SCAN+rVV10, optB88-vdW and RPBE are single points on those structures. optB88-vdW is close kin to rev-vdW-DF2, so their agreement shows little. RPBE has no dispersion, so it binds large fragments too weakly, to the slab and to each other. A star marks what is adsorbed. Energies are electronic, with no zero-point energy unless they say so. PET-MAD ran with D3 dispersion. The slab is Ru64, with its lowest 32 atoms held, in a cell of 1.02 nm² by 27.5 Å, with a dipole correction. Its k-mesh is 2×2 shifted for structures and 3×3 shifted for energies, which are extrapolated from a Gaussian smearing of 0.2 eV. Each energy had a search for lower electronic states. rev-vdW-DF2's also tested for a magnet, and the other methods have spin only where it found one. In a bond or a structure the slab's atoms are marked (s) and the layer's (l), and z is from the slab's highest atom under the layer alone. Atoms count as bonded within 1.22 times the sum of their covalent radii plus 0.1 Å, and hollows of different stacking aren't told apart. Wavenumbers are with the slab held still, so by the reduced mass the stretch of a bond to one of its atoms is too low, by up to about half where that atom is much the lighter. The layer is held still too, so the stretch of a heavy atom's bond to one of its light atoms can be several times too low. The layer serves as the surface. Its atoms stay near their places in the lowest arrangement found in which all touch the slab, and none of the slab's moves by over about 1.8 Å. Each energy is taken against that layer alone. Whatever the equation names is added to the whole layer. Whether such a layer would form, or last at a process's temperature, isn't tested here.", "the_layer_alone_in_rev-vdW-DF2": {"copies_by_their_bonds": {"Si to 3 Ru": 12}, "contacts_of_bonding_length_between_copies": {"Si–Si": 16}}, "known_errors": ["Against 9 binding energies of H, O and small molecules on Ru, Rh and Ir, derived from measurements, the mean absolute error was 0.33 eV (29% of the mean size) in rev-vdW-DF2, 0.49 (43%) in r²SCAN+rVV10, 0.33 (29%) in optB88-vdW and 0.29 (25%) in RPBE. In rev-vdW-DF2, all of them were too strong. RPBE's error is mostly that of NH₃ and two alkanes, which it binds too weakly or not at all. In rev-vdW-DF2, 7 differences between them of over 0.2 eV (0.61 on average) were 25% off, and 100% had the right sign. So rev-vdW-DF2 missed our pass mark (0.2 eV and 25%, with differences under 50% off and 85% right in sign). Trends between faces are barely tested. No measured case had a halogen, a precursor or a large ligand, or was on Mo or a compound.", "That check is of clean faces. Among spectators only two values were checked, water's binding among O on Ru and CO's barrier to burning among O on Rh (with 0.44 of a layer, against the measured 0.5), and the mean absolute error was 0.18 eV (20% of the mean size) in rev-vdW-DF2, 0.33 (37%) in r²SCAN+rVV10, 0.18 (21%) in optB88-vdW and 0.27 (30%) in RPBE. These are too few for a pass.", "A lower arrangement may exist. A fragment that is no step's reactant has seldom had such a start.", "Of 161 random states and tops on covered faces, a search twice as long from another seed found one lower by over 0.1 eV for 29 (18%), by 1.12 eV at most, and only a higher one for 25. It found one for 1 of the 2 that had none.", "In 14 random cases with no spin in the narrower cells, VASP's r²SCAN+rVV10 gave the saddles' heights over their two ends within 0.008 eV of this program's on average (1.0% of their mean size), and 0.04 eV at worst."], "search": "The learned potential PET-MAD relaxed 32 starts, and then 16 changes to the lowest. The starts brought the free molecule down onto the layer, so a lower form may lie behind a barrier. Another learned potential relaxed the lowest again, with more starts. DFT relaxed 5 of the proposed structures.", "reaction": "SiH4(g) → SiH4*", "its_energy_eV": {"covered": {"rev-vdW-DF2": -0.24, "r²SCAN+rVV10": -0.25, "optB88-vdW": -0.28, "RPBE": 0.13, "range": "0.41 eV, 182% of their mean size (0.04 eV without RPBE)", "signs": "differ, but only by RPBE's"}}, "in_rev-vdW-DF2": {"bonded": "no bond to the slab", "bonds_to_the_slab_Å": "none, and the nearest contact is 2.85 Å", "own_bonds_Å": {"Si1–H2": 1.49, "Si1–H3": 1.49, "Si1–H4": 1.5, "Si1–H5": 1.49}, "bader_charge_e": -0.02, "bader_charges_e": {"Si1": 2.6, "H2": -0.65, "H3": -0.66, "H4": -0.66, "H5": -0.65}, "work_function_eV": {"the_layer_alone": 5.14, "with_it": 5.01}, "wavenumbers_cm-1": "38 48 60 111 142 170 853 865 875 929 930 2088 2148 2167 2180", "structure_Å": "Si1 0.00 0.00 4.80; H2 -0.59 0.82 5.90; H3 1.26 0.64 4.31; H4 -0.98 -0.06 3.67; H5 0.29 -1.38 5.28"}, "notes": ["On the clean face it relaxed to SiH2* + 2 H*."], "doubts": ["Some of these results are doubtful; see the notes after them."], "notes_on_the_results": {"doubts": ["In rev-vdW-DF2 1 of 5 starts of SiH4* didn't stay as they were. The lowest of those moved an atom of the surface by 1.9 Å, 0.10 eV below the given state, which may be short-lived."]}, "run_times": ["a search for a fragment's layers with the learned potential PET-MAD (86 atoms): 1,168 s on 16 vCPUs (AMD EPYC).", "anneals by molecular dynamics, and relaxations with a learned potential, and not DFT (76 atoms): 113 s on one shared H100.", "relaxations with a learned potential, and not DFT, 2 runs (76 to 81 atoms): 2 to 11 s each on one shared H100.", "rev-vdW-DF2 relaxation of a slab in our DFT code, 9 runs (76 to 81 atoms): 38 to 236 s each on 16 vCPUs (AMD EPYC).", "rev-vdW-DF2 single point on a slab in our DFT code, with a search for lower electronic states, 4 runs (76 to 81 atoms): 19 to 289 s each on 16 vCPUs (AMD EPYC).", "a search for a fragment's poses with the learned potential PET-MAD (81 atoms): 277 s on 16 vCPUs (AMD EPYC).", "r²SCAN+rVV10 single point on a slab in our DFT code, with a search for lower electronic states, 2 runs (76 to 81 atoms): 108 to 148 s each on 16 vCPUs (AMD EPYC).", "optB88-vdW single point on a slab in our DFT code, with a search for lower electronic states, 2 runs (76 to 81 atoms): 53 to 65 s each on 16 vCPUs (AMD EPYC).", "RPBE single point on a slab in our DFT code, with a search for lower electronic states, 2 runs (76 to 81 atoms): 36 to 64 s each on 16 vCPUs (AMD EPYC).", "rev-vdW-DF2 force constants of an adsorbate by finite differences in our DFT code (81 atoms): 673 s on 16 vCPUs (AMD EPYC)."]}